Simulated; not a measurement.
{"formula": "Ca2LaCu4Ga2", "space_group": "C2/m", "property": "plasma frequency and Fermi velocity", "method": {"name": "r²SCAN", "program": "The DFT code and BoltzTraP2 26.3.1", "known_error": "In our tests on 28 metals, its plasma frequencies missed the measured ones by 13% in the median and were mostly too high, most of all in the magnets Fe and FeSn, at 1.7 and 2.6 times the measured."}, "notes": ["BoltzTraP2 interpolated the bands from 2664 irreducible k-points. The sums over the Fermi surface are at 300 K, without spin–orbit coupling. The plasma frequency is Drude's, unscreened. All electrons are taken to have one mean free path λ, which isn't calculated. Correlations that make electrons heavier are left out."], "structure": {"cell": {"a": 10.437, "b": 4.246, "c": 8.318, "beta": 101.56}, "sites": [["Ca", "4i", 0.3744, 0, 0.6134], ["La", "2a", 0, 0, 0], ["Cu", "4i", 0.0825, 0, 0.637], ["Cu", "4i", 0.2614, 0, 0.9141], ["Ga", "4i", 0.3243, 0, 0.2211]], "relaxed_in": "r²SCAN", "starting_structure": "a calculated one from the Open Quantum Materials Database"}, "values": {"plasma_frequency_eV": 3.53, "rms_fermi_velocity_1e5_m_per_s": 4.35, "resistivity_times_mean_free_path_1e-16_ohm_m2": 19.0, "lowest_plasma_frequency_eV": 2.78, "highest_plasma_frequency_eV": 4.46, "resistivity_times_mean_free_path_along_best_axis_1e-16_ohm_m2": 13.5, "resistivity_times_mean_free_path_along_worst_axis_1e-16_ohm_m2": 26.6}, "ground_state": {"method": "r²SCAN", "program": "dft", "energy_above_hull_meV_per_atom": 29, "magnetic_order": "none"}, "notes_on_the_results": {"notes": ["The plasma frequency is 4.46 eV along b, 3.13 at 8° from [101] and 2.78 at 5° from [10−1], with a root mean square of 3.53. On their own k-mesh, these sums have 0.50 states per eV and atom at the Fermi level.", "The resistivity times λ is 13.5 × 10⁻¹⁶ Ω m² along b, 21.8 along [101] and 26.6 at 14° from [10−1], with a harmonic mean of 19.0."]}, "run_times": {"this_property": ["r²SCAN single point with band energies, 9 runs (9 atoms, 240 k-points): from 10 s (bands at 128 k-points) to 28 s (bands at 853 k-points) on 16 vCPUs (AMD EPYC), summing to 3.3 min.", "BoltzTraP2, band interpolation and Boltzmann transport, 4 runs (9 atoms): from 4 s (6 bands, 128 irreducible k-points) to 48 s (7 bands, 2,664 irreducible k-points) on 4 vCPUs (AMD EPYC), summing to 65 s.", "Together these used 57 vCPU-minutes."]}}